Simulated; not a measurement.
{"material": "amorphous SiO₂/largely crystalline HfO₂ with an oxide layer of 75% Al and 25% Sc", "family": "dipole layers between amorphous silica and largely crystalline hafnia", "design": {"dopant": "Sc", "codopant": "Al", "share": 75}, "added_cations_1e14_per_cm2": {"Al": 5.44, "Sc": 1.81}, "method": "Learned potentials made this structure. NEP89 quenched the two films, and PET-MAD relaxed them, and then, with every mass set to 25 u, melted the middle of the stack at 5000 K, held it at 3200 K for 4.5 ps, cooled it to 1400 K in 9 ps and then to 100 K, and relaxed it. r²SCAN at 500 eV (PAW, Γ point, dipole correction) then relaxed it for up to 12 steps, towards 0.12 eV/Å. Atoms tagged 0 stayed where the potentials put them, and those tagged 2 moved as one body. The undoped stacks' and crystalline oxides' values were calculated beforehand in the DFT code, with the same PAW files. A threshold shift is the vacuum step of a blank, which is the same stack with a layer of HfO₂, less this stack's.", "check_against_measurements": "This method missed its check: for six elements, differences between mean shifts were 0.32 V off, where 0.25 was allowed and predicting no change gives 0.44. That supports a large change's direction, and not its size. The other quantities are unchecked. Measured with Al alone, in other stacks: +40 mV for each 10¹⁴/cm² (Suarez-Segovia et al., IEEE Electron Device Letters), and +0.12 V for 0.56 nm of its oxide (Zheng et al., IEEE Transactions on Electron Devices, 2022). Measured with Sc alone, in other stacks: −0.05 V for a whole film of its oxide, with fixed charge taken out (Adachi et al., ECS Transactions 11(4), 157, 2007).", "limits": "There is no silicon channel, gate metal or fixed charge, and the layer was put at the interface by hand. The potentials have no explicit long-range electrostatics. PET-MAD's energies favour large dipoles more than r²SCAN's do, so it probably exaggerates differences between layers. The slab's free faces can set its gap. The melt's height is fixed by an assumed volume for each oxide, which the added thickness mostly repeats.", "note": "This is one small glass. Its step scatters from glass to glass by 0.6 to 1.2 V, depending on the layer, so only the mean of many is a prediction. A state's shares are as the DFT code divides it among the atoms, and another division would give other shares.", "zero_of_the_shifts": "The blank only adds HfO₂ to HfO₂, which should shift nothing, yet its vacuum step lies 0.26 ± 0.05 V from that of the stack with no layer, for an unknown cause. So the zero of these shifts is unsure by about that much, and those from the blank were mostly more negative than the measured ones.", "threshold_shift_of_all_cells_V": {"mean": 0.098, "standard_error": 0.076, "cells": 128, "mean_from_the_stack_with_no_layer": 0.363}, "r2SCAN": {"vacuum_step_hafnia_less_silica_eV": -1.675, "slab_gap_eV": 4.422, "highest_filled_state_shares": {"O": 0.95, "Si": 0.02, "Hf": 0.0, "Al": 0.01, "Sc": 0.02}, "lowest_empty_state_shares": {"O": 0.4, "Si": 0.0, "Hf": 0.6, "Al": 0.0, "Sc": 0.0}, "threshold_shift_V": 0.257, "largest_force_left_eV_per_angstrom": 0.271, "dopants": {"Al": {"effective_coordination_number": 4.19, "oxygen_bond_angstrom": 1.785, "share_of_its_oxygens_on_Si": 0.5, "share_of_its_oxygens_on_Hf": 0.5}, "Sc": {"effective_coordination_number": 3.3, "oxygen_bond_angstrom": 1.978, "share_of_its_oxygens_on_Si": 0.57, "share_of_its_oxygens_on_Hf": 0.29}}, "Si_O_Si_bridges": 40, "oxygens_on_one_Si": 16, "O_O_bonds": 0}, "structure_from_the_learned_potentials": {"cell_angstrom": [10.5, 10.5, 29.0], "elements": "O O O O O O Si O O O O O Si Si O O Si O O Si O O Si Si O O O Si O Si Si O O O O O Si O O O Si O O Si Si Si O Si Si Si Si Si O O Si Si O O O O O Si O O Si O O O O O O O Hf O Hf Hf O Hf Hf Hf O Hf O O O O O O O Hf Hf O Hf Hf O O O O Hf O O O Hf O O O O Hf O O O O O Hf O O O Hf Hf Hf O Hf O O O Hf Hf O O O O O O O O O O Hf Hf O O O Hf O O O O Al O O Al O Al O O O O Al Al Sc O O Sc Al", "tags": "11011101000011110100001111110101011001101010001011111001111110011000000121112121222212212121211121221121211211122111211112222122112212222121112211111111111111111111", "positions_angstrom": [[9.028, 4.004, 11.337], [2.791, 8.653, 15.448], [5.738, 10.232, 6.54], [6.02, 7.338, 14.027], [1.875, 5.586, 11.339], [2.855, 10.057, 10.83], [6.43, 6.566, 7.768], [9.922, 6.451, 11.7], [1.25, 0.537, 7.653], [0.655, 1.933, 5.533], [3.642, 8.702, 6.978], [6.142, 5.999, 9.29], [4.912, 2.659, 11.628], [5.123, 6.855, 10.33], [10.058, 1.335, 9.325], [4.312, 9.157, 13.344], [0.728, 7.141, 8.169], [2.239, 1.82, 9.7], [9.621, 7.134, 5.622], [8.644, 1.46, 8.507], [10.139, 5.967, 7.927], [3.02, 0.403, 5.86], [3.257, 4.993, 11.92], [1.662, 9.716, 11.873], [6.815, 9.644, 13.133], [8.331, 1.589, 11.919], [9.274, 10.112, 13.776], [9.387, 5.112, 12.501], [0.461, 9.756, 5.427], [5.726, 8.459, 12.874], [0.999, 1.764, 8.69], [4.455, 6.016, 11.539], [2.16, 6.698, 7.517], [0.902, 7.422, 9.722], [6.383, 3.315, 11.447], [4.944, 6.432, 7.054], [1.363, 0.512, 6.037], [7.804, 2.487, 9.448], [7.83, 8.871, 15.498], [7.773, 0.113, 8.281], [3.47, 0.756, 9.88], [8.379, 9.39, 6.111], [3.684, 0.737, 15.094], [7.14, 9.61, 7.168], [4.124, 10.233, 6.918], [3.674, 7.267, 7.689], [4.729, 1.362, 10.674], [10.28, 2.947, 6.518], [0.895, 6.864, 11.216], [7.757, 10.072, 14.354], [1.547, 7.738, 15.924], [7.896, 2.864, 11.035], [8.013, 5.38, 13.268], [0.056, 8.493, 7.574], [9.87, 8.713, 6.121], [3.336, 9.832, 14.437], [1.69, 6.138, 15.649], [3.064, 4.727, 13.523], [4.618, 2.338, 13.167], [1.483, 8.119, 12.065], [0.358, 0.076, 11.614], [9.252, 5.818, 6.57], [8.962, 2.128, 7.056], [5.774, 8.043, 11.289], [7.404, 2.304, 15.952], [9.746, 4.379, 5.926], [3.961, 7.389, 9.284], [6.796, 8.162, 7.831], [7.65, 5.815, 6.976], [4.055, 0.388, 8.411], [0.745, 3.134, 7.833], [1.927, 10.085, 13.53], [5.242, 6.678, 22.042], [6.717, 7.266, 17.896], [5.398, 0.415, 18.035], [8.617, 5.806, 18.165], [5.241, 2.794, 23.516], [7.034, 8.407, 19.542], [3.492, 4.09, 23.146], [6.008, 7.878, 16.068], [1.742, 2.794, 23.518], [6.993, 9.341, 23.143], [10.492, 0.311, 21.757], [6.992, 2.84, 21.561], [5.283, 6.912, 19.953], [5.244, 8.046, 23.514], [5.242, 10.486, 23.568], [5.11, 9.458, 19.439], [3.49, 2.839, 21.561], [1.95, 5.728, 18.112], [3.492, 9.34, 23.143], [7.276, 10.082, 18.279], [6.99, 4.09, 23.146], [0.081, 3.354, 19.436], [0.183, 8.436, 15.243], [1.867, 4.303, 19.643], [3.492, 0.312, 21.754], [5.075, 9.478, 16.643], [8.74, 6.676, 22.044], [10.495, 8.09, 21.557], [2.003, 9.552, 19.275], [8.693, 1.723, 19.803], [10.492, 9.338, 23.145], [1.695, 1.768, 19.877], [3.493, 5.562, 21.756], [9.332, 7.796, 17.764], [5.365, 1.652, 19.813], [1.742, 6.676, 22.041], [10.283, 10.248, 18.34], [8.33, 6.252, 15.985], [1.754, 3.294, 15.375], [8.742, 8.045, 23.514], [8.742, 10.487, 23.573], [7.002, 3.117, 19.388], [5.228, 4.154, 19.681], [3.538, 1.454, 17.939], [10.493, 2.838, 21.564], [1.568, 0.704, 18.071], [0.049, 8.419, 19.325], [3.529, 3.001, 19.397], [8.806, 9.354, 20.108], [5.243, 1.427, 22.043], [3.493, 8.089, 21.559], [1.742, 5.236, 23.569], [5.242, 5.236, 23.57], [5.215, 5.632, 18.211], [1.742, 1.426, 22.045], [8.743, 2.795, 23.518], [0.467, 2.417, 17.704], [6.755, 1.999, 17.498], [8.738, 5.236, 23.572], [6.99, 5.562, 21.756], [1.693, 6.963, 19.861], [6.996, 8.091, 21.558], [1.742, 8.044, 23.512], [6.994, 0.314, 21.755], [1.743, 10.485, 23.571], [3.504, 8.242, 19.521], [10.491, 4.09, 23.147], [1.276, 7.726, 17.507], [3.541, 4.4, 17.79], [8.619, 6.865, 19.91], [8.744, 1.427, 22.046], [10.49, 5.562, 21.758], [0.112, 1.59, 14.018], [7.261, 0.874, 15.141], [0.948, 0.556, 16.1], [8.744, 0.197, 18.99], [0.083, 4.736, 13.534], [0.014, 5.104, 18.025], [1.539, 4.782, 14.456], [3.652, 6.991, 17.978], [9.763, 0.998, 12.594], [6.986, 4.616, 17.917], [5.373, 5.988, 16.131], [8.742, 4.211, 19.602], [8.962, 2.705, 15.991], [0.404, 10.336, 14.61], [0.253, 2.3, 15.759], [3.826, 2.687, 14.827], [3.711, 3.654, 11.159], [6.355, 3.354, 15.279], [6.913, 5.271, 14.821], [9.159, 7.816, 16.027]]}, "structure_after_r2SCAN": {"cell_angstrom": [10.5, 10.5, 29.0], "elements": "O O O O O O Si O O O O O Si Si O O Si O O Si O O Si Si O O O Si O Si Si O O O O O Si O O O Si O O Si Si Si O Si Si Si Si Si O O Si Si O O O O O Si O O Si O O O O O O O Hf O Hf Hf O Hf Hf Hf O Hf O O O O O O O Hf Hf O Hf Hf O O O O Hf O O O Hf O O O O Hf O O O O O Hf O O O Hf Hf Hf O Hf O O O Hf Hf O O O O O O O O O O Hf Hf O O O Hf O O O O Al O O Al O Al O O O O Al Al Sc O O Sc Al", "tags": "11011101000011110100001111110101011001101010001011111001111110011000000121112121222212212121211121221121211211122111211112222122112212222121112211111111111111111111", "positions_angstrom": [[9.052, 3.817, 11.368], [3.087, 8.247, 15.097], [5.738, 10.232, 6.54], [5.777, 7.36, 13.884], [1.94, 5.379, 10.974], [2.852, 9.852, 10.639], [6.43, 6.566, 7.768], [10.05, 6.214, 11.793], [1.25, 0.537, 7.653], [0.655, 1.933, 5.533], [3.642, 8.702, 6.978], [6.142, 5.999, 9.29], [4.924, 2.521, 11.705], [5.14, 6.849, 10.28], [10.059, 1.338, 9.323], [4.408, 9.28, 12.95], [0.728, 7.141, 8.169], [2.222, 1.757, 9.732], [9.621, 7.134, 5.622], [8.644, 1.46, 8.507], [10.139, 5.967, 7.927], [3.02, 0.403, 5.86], [3.307, 4.93, 11.732], [1.731, 9.425, 11.709], [7.001, 9.445, 13.042], [8.444, 1.35, 11.885], [9.49, 9.62, 13.627], [9.471, 4.871, 12.542], [0.461, 9.756, 5.427], [5.77, 8.439, 12.694], [0.999, 1.764, 8.69], [4.458, 6.026, 11.464], [2.16, 6.698, 7.517], [0.797, 7.397, 9.734], [6.449, 3.04, 11.608], [4.944, 6.432, 7.054], [1.363, 0.512, 6.037], [7.782, 2.423, 9.485], [7.997, 8.186, 15.247], [7.773, 0.113, 8.281], [3.449, 0.674, 9.88], [8.379, 9.39, 6.111], [3.815, 0.353, 15.069], [7.14, 9.61, 7.168], [4.124, 10.233, 6.918], [3.674, 7.267, 7.689], [4.658, 1.2, 10.799], [10.28, 2.947, 6.518], [0.954, 6.646, 11.136], [8.012, 9.517, 14.261], [1.86, 7.369, 15.702], [7.939, 2.66, 11.092], [8.128, 5.143, 13.384], [0.056, 8.493, 7.574], [9.87, 8.713, 6.121], [3.456, 9.585, 14.194], [1.985, 5.752, 15.541], [3.033, 4.784, 13.29], [4.541, 2.28, 13.246], [1.662, 7.832, 12.0], [0.394, -0.273, 11.458], [9.252, 5.818, 6.57], [8.962, 2.128, 7.056], [5.898, 8.019, 11.134], [7.795, 1.744, 15.882], [9.746, 4.379, 5.926], [3.961, 7.389, 9.284], [6.796, 8.162, 7.831], [7.65, 5.815, 6.976], [4.055, 0.388, 8.411], [0.745, 3.134, 7.833], [2.029, 9.837, 13.36], [5.802, 6.213, 21.784], [7.171, 6.826, 17.554], [5.929, -0.056, 17.947], [9.219, 5.33, 17.962], [5.801, 2.329, 23.258], [7.637, 7.902, 19.239], [4.051, 3.625, 22.888], [6.003, 7.409, 15.84], [2.302, 2.33, 23.26], [7.553, 8.876, 22.885], [11.052, -0.154, 21.499], [7.551, 2.375, 21.303], [5.806, 6.419, 19.673], [5.804, 7.581, 23.256], [5.801, 10.021, 23.31], [5.742, 8.993, 19.348], [4.049, 2.374, 21.303], [2.514, 5.338, 17.822], [4.052, 8.875, 22.885], [7.828, 9.619, 18.033], [7.549, 3.625, 22.888], [0.69, 2.942, 19.224], [0.455, 8.051, 15.113], [2.48, 3.905, 19.387], [4.052, -0.153, 21.496], [5.334, 9.089, 16.632], [9.299, 6.211, 21.786], [11.055, 7.626, 21.299], [2.683, 9.175, 18.954], [9.206, 1.245, 19.593], [11.052, 8.873, 22.887], [2.261, 1.348, 19.597], [4.053, 5.098, 21.499], [9.755, 7.45, 17.623], [5.847, 1.21, 19.638], [2.301, 6.211, 21.783], [10.887, 9.866, 18.241], [9.15, 5.644, 15.911], [2.031, 2.939, 15.194], [9.302, 7.58, 23.257], [9.301, 10.022, 23.315], [7.58, 2.667, 19.188], [5.799, 3.71, 19.413], [4.103, 1.15, 17.645], [11.052, 2.373, 21.306], [2.14, 0.299, 17.774], [0.636, 8.029, 19.092], [4.088, 2.587, 19.157], [9.359, 8.887, 19.887], [5.803, 0.962, 21.785], [4.053, 7.624, 21.301], [2.301, 4.771, 23.311], [5.801, 4.771, 23.312], [5.796, 5.163, 17.954], [2.301, 0.961, 21.787], [9.303, 2.33, 23.26], [0.939, 1.998, 17.49], [7.266, 1.525, 17.445], [9.298, 4.771, 23.314], [7.55, 5.097, 21.498], [2.33, 6.553, 19.579], [7.555, 7.626, 21.3], [2.301, 7.58, 23.254], [7.554, -0.151, 21.498], [2.302, 10.021, 23.313], [4.118, 7.811, 19.233], [11.05, 3.625, 22.89], [1.775, 7.388, 17.312], [4.09, 3.978, 17.477], [9.116, 6.367, 19.691], [9.303, 0.963, 21.789], [11.049, 5.098, 21.5], [0.203, 1.194, 13.919], [7.747, 0.257, 15.238], [1.202, 0.145, 15.916], [9.281, -0.269, 18.783], [0.158, 4.36, 13.527], [0.616, 4.688, 17.88], [1.7, 4.443, 14.303], [4.286, 6.617, 17.566], [9.844, 0.632, 12.485], [7.57, 4.153, 17.624], [5.95, 5.394, 15.834], [9.311, 3.733, 19.368], [9.279, 2.391, 15.867], [0.57, 9.942, 14.461], [0.556, 1.906, 15.591], [4.099, 2.292, 15.048], [3.884, 3.587, 11.072], [6.654, 2.67, 15.217], [7.612, 4.504, 15.11], [9.45, 7.361, 15.89]]}, "run_times": ["melt and quench of 2 cells with the learned potential PET-MAD, 64 runs (164 atoms): 2,439 to 7,395 s each on 4 vCPUs (AMD EPYC, Intel Xeon).", "r²SCAN relaxation, 128 runs (164 atoms): 96 to 941 s each on 16 vCPUs (AMD EPYC, Intel Xeon).", "HSE06 single point, 4 runs (164 atoms): 360 to 808 s each on 16 vCPUs (AMD EPYC, Intel Xeon)."]}